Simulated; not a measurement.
{"formula": "LaTe3", "space_group": "Cmcm", "property": "relaxed structure and ground state", "method": {"name": "vdW-DF3-opt2", "program": "VASP 6.6.1", "in_general": "The crystal is relaxed with density functional theory in VASP, a plane-wave PAW code, using vdW-DF3-opt2, a nonlocal van der Waals functional, with spin. DFT starts from a learned potential's guess (PET-MAD or PET-OMat) where that lies near the starting structure, and from the starting structure too where the guess goes far. A few collinear magnetic orders are tried wherever a moment survives, and the relaxation keeps the starting symmetry unless such an order lowers it. All this is at 0 K, for perfectly ordered crystals, without zero-point energy, spin–orbit coupling or a Hubbard U. VASP gives the energies, forces and stresses, and our own optimiser moves the atoms and the cell, with the stress corrected for the finite cutoff."}, "values": {"volume_Å3_per_atom": 31.88, "density_g_per_cm3": 6.79, "formation_energy_eV_per_atom": -1.101, "band_gap_eV": 0.0, "magnetic_order": "none"}, "structure": {"cell": {"a": 4.407, "b": 26.253, "c": 4.408}, "sites": [["La", "4c", 0, 0.1688, 0.25], ["Te", "4c", 0, 0.296, 0.25], ["Te", "4c", 0, 0.57, 0.25], ["Te", "4c", 0, 0.9302, 0.25]], "relaxed_in": "vdW-DF3-opt2", "starting_structure": "a calculated one from the Materials Project", "before_relaxation": {"space_group": "Cmcm", "cell": {"a": 4.428, "b": 27.172, "c": 4.431}, "sites": [["La", "4c", 0, 0.1705, 0.25], ["Te", "4c", 0, 0.295, 0.25], ["Te", "4c", 0, 0.5734, 0.25], ["Te", "4c", 0, 0.9265, 0.25]]}}, "notes_on_the_results": {"notes": ["Relaxed LaTe₃: space group Cmcm, 8 atoms in the primitive cell, 31.88 Å³ per atom, 6.79 g/cm³", "Neighbours: La has 9 Te at 3.25 to 3.41 Å. Te1 has 5 La (4 at 3.25 and 1 at 3.34 Å). Te2 has 4 Te at 3.12 Å and 2 La at 3.40 Å. Te3 has 4 Te at 3.12 Å and 2 La at 3.41 Å.", "The strongest bonds, judged by their lengths, form layers, and the shortest contact between those is Te–Te at 4.28 Å.", "Formation energy: −1.101 eV per atom, from double hcp La (space group P6_3/mmc) and trigonal Te (space group P3_121).", "Magnetism: no moments. No lower state came from starting with parallel spins.", "Band gap (vdW-DF3-opt2): none, so it is a metal. The density of states at the Fermi level, averaged over about 0.1 eV, is 0.26 per eV per atom."]}, "run_times": {"this_calculation": ["VASP, vdW-DF3-opt2 single point, 3 runs (8 atoms, light settings): from 40 s (96 k-points) to 84 s (96 k-points, spin-polarised) on 16 vCPUs (Intel Xeon), summing to 3.2 min.", "The learned potential PET-OMat, finite-difference Hessian to precondition DFT's relaxation, 2 runs (8 atoms): 7 to 12 s each on 4 vCPUs.", "VASP, vdW-DF3-opt2 relaxation, 2 runs (8 atoms, 5 steps): 5.3 min (96 k-points) and 6.3 min (243 k-points) on 16 vCPUs (Intel Xeon).", "VASP, vdW-DF3-opt2 single point with band energies (8 atoms, 243 k-points, bands at 96 k-points): 2.1 min on 16 vCPUs (Intel Xeon).", "Together these used 4.5 vCPU-hours."]}}